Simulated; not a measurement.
{"formula": "AgPtTeO6", "space_group": "C2/c", "property": "band gap", "method": {"name": "HSE06, without phonons or spin–orbit coupling, but for the values that name the coupling", "program": "dft", "known_error": "We have no test on such magnets, and in our tests on 44 magnetic insulators of 3d metals HSE06 missed the measured gap by 0.7 eV on average."}, "notes": ["HSE06's band edges were sought on its k-mesh, at points where the ground state's bands lie at or near their edges, and where its own levels pointed to a narrower gap. So a place that symmetry doesn't fix is usually taken from those bands, and is only rough.", "That is with the moments along c, and is only an estimate, since a magnet's band edges may be other states in the two methods.", "Coordinates of k are in the reciprocal axes of the conventional cell.", "The remaining notes are on the crystal's structure and ground state.", "r²SCAN can choose the wrong magnetic order, or give one to a crystal that really has none."], "values": {"band_gap_eV": 1.28, "gap_type": "indirect", "valence_top_at": "near k = (0.24, 0.56, −0.21)", "conduction_bottom_at": "zone-boundary point k = (0.5, 0.5, −0.5)", "least_direct_gap_eV": 1.36, "least_direct_gap_at": "zone-boundary point k = (0, 1, 0.5)", "band_gap_with_spin_orbit_eV": 1.27, "sizes_of_the_largest_moments_within_atomic_spheres_μB": {"Ag": 0.53}}, "structure": {"cell": {"a": 5.298, "b": 8.891, "c": 9.653, "beta": 95.99}, "sites": [["Ag", "4a", 0, 0, 0], ["Pt", "4e", 0, 0.3301, 0.25], ["Te", "4e", 0, 0.6638, 0.25], ["O", "8f", 0.118, 0.4991, 0.6407], ["O", "8f", 0.1608, 0.1855, 0.6392], ["O", "8f", 0.1728, 0.1797, 0.1353]], "relaxed_in": "r²SCAN", "starting_structure": "a calculated one from the Alexandria database"}, "ground_state": {"method": "r²SCAN", "program": "dft", "energy_above_hull_meV_per_atom": 0, "band_gap_eV": 0.11, "band_gap_with_spin_orbit_eV": 0.11, "magnetic_order": "antiferromagnetic"}, "notes_on_the_results": {"notes": ["The gap with spin–orbit coupling is HSE06's, less the 0.01 eV that the coupling takes from the gap in r²SCAN on this structure.", "The coupling changes the ground state's gap, and its direct gaps on average, by so little that the bands are taken not to be inverted by it.", "The remaining notes are on the crystal's structure and ground state.", "The crystal's relaxation began in space group P-31c with 18 atoms in the primitive cell, and didn't keep that symmetry."]}, "run_times": {"this_property": ["HSE06 single point with band energies, 2 runs (18 atoms, 32 k-points, spin-polarised): 70 s (bands at 7 k-points) and 72 s (bands at 5 k-points) on 16 vCPUs (AMD EPYC)."]}}